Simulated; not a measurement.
{"formula": "MgAg4Sn", "space_group": "Cmmm", "property": "Mössbauer parameters", "of": {"nucleus": "119Sn"}, "method": {"name": "r²SCAN", "program": "dft", "known_error": "In our tests its isomer shifts missed 27 measured ones by 0.12 mm/s on average, and its splittings were typically a quarter off, and too large for tin(II)."}, "notes": ["The parameters are for atoms at rest. Velocities are for the γ ray of 23.87 keV. The splitting has the sign of eQVzz, for the excited level's tabulated quadrupole moment Q of −132 mb (Stone, IAEA, INDC(NDS)-0833, 2021).", "The isomer shift is against CaSnO₃ or SnO₂, from the density at the nucleus by a straight line that is fitted to the measured shifts of 27 sites. How well it ranks similar crystals hasn't been tested.", "Spin–orbit coupling is left out, which can move the gradients at and beside Sn. In our tests it moved some heavy elements' by next to nothing, and Bi's in Bi₂Se₃ by over half.", "The remaining notes are on the crystal's structure and ground state.", "r²SCAN puts grey tin, the reference for Sn, about 0.1 eV per atom too far below white tin, the metal (against the real difference in Mehl et al., arXiv:2010.07168). So a metal's formation energy can be about 0.1 eV too high for each Sn atom, as our fit to measured intermetallics also finds, with a wide scatter. That changes its energy above the hull only where elemental Sn is a competing phase."], "structure": {"cell": {"a": 4.412, "b": 11.56, "c": 4.374}, "sites": [["Mg", "2a", 0, 0, 0], ["Ag", "4i", 0, 0.3293, 0], ["Ag", "4j", 0, 0.1678, 0.5], ["Sn", "2c", 0.5, 0, 0.5]], "relaxed_in": "r²SCAN", "starting_structure": "a calculated one from the Alexandria database"}, "values": {"sites": {"Sn": {"isomer_shift_mm_per_s": 2.0, "quadrupole_splitting_mm_per_s": -0.59, "Vzz_1e21_V_per_m2": 7.14, "asymmetry": 0.02, "Vzz_axis": "along b"}}}, "ground_state": {"method": "r²SCAN", "program": "dft", "energy_above_hull_meV_per_atom": 34, "magnetic_order": "none"}, "notes_on_the_results": {"notes": ["By Löwdin's projections, Sn's valence shell holds 1.70 s and 3.65 p electrons, of which the p orbital along the axis of Vzz holds 1.12 electrons, and the two across it 1.26 each on average. These counts move charge from anions to cations, so they compare only between sites with like neighbours, and to about 0.03 electron. In our tests an imbalance of under 0.2 electron followed the gradient poorly. In a few test crystals an s electron was worth about +3.6 mm/s of shift, and a p electron −0.4.", "The remaining notes are on the crystal's structure and ground state.", "The crystal's relaxation began in space group C2/m with 6 atoms in the primitive cell, and ended within 0.03 Å of the higher symmetry of space group Cmmm."]}, "run_times": {"this_property": ["r²SCAN single point with electric field gradients (6 atoms, 3,528 k-points): 20 s on 16 vCPUs (Intel Xeon).", "r²SCAN single point with electric field gradients (6 atoms, 1,600 k-points): 26 s on 4 vCPUs (Intel Xeon).", "r²SCAN single point (6 atoms, 864 k-points): 23 s on 4 vCPUs (Intel Xeon).", "Together these used 8.6 vCPU-minutes."]}}